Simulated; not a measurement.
{"formula": "Ag12GaSn3", "space_group": "P4/mmm", "property": "plasma frequency and Fermi velocity", "method": {"name": "r²SCAN", "program": "The DFT code and BoltzTraP2 26.3.1", "known_error": "In our tests on 28 metals, its plasma frequencies missed the measured ones by 13% in the median and were mostly too high, most of all in the magnets Fe and FeSn, at 1.7 and 2.6 times the measured."}, "notes": ["BoltzTraP2 interpolated the bands from 8712 irreducible k-points. The sums over the Fermi surface are at 300 K, without spin–orbit coupling. The plasma frequency is Drude's, unscreened. All electrons are taken to have one mean free path λ, which isn't calculated. Correlations that make electrons heavier are left out.", "The remaining notes are on the crystal's structure and ground state.", "r²SCAN puts grey tin, the reference for Sn, about 0.1 eV per atom too far below white tin, the metal (against the real difference in Mehl et al., arXiv:2010.07168). So a metal's formation energy can be about 0.1 eV too high for each Sn atom, as our fit to measured intermetallics also finds, with a wide scatter. That changes its energy above the hull only where elemental Sn is a competing phase."], "values": {"plasma_frequency_eV": 7.22, "rms_fermi_velocity_1e5_m_per_s": 11.0, "resistivity_times_mean_free_path_1e-16_ohm_m2": 10.7, "lowest_plasma_frequency_eV": 6.54, "highest_plasma_frequency_eV": 7.54, "resistivity_times_mean_free_path_along_best_axis_1e-16_ohm_m2": 9.95, "resistivity_times_mean_free_path_along_worst_axis_1e-16_ohm_m2": 12.5}, "structure": {"cell": {"a": 4.201, "c": 16.658}, "sites": [["Ag", "1a", 0, 0, 0], ["Ag", "1b", 0, 0, 0.5], ["Ag", "2g", 0, 0, 0.2444], ["Ag", "4i", 0, 0.5, 0.1169], ["Ag", "4i", 0, 0.5, 0.3722], ["Ga", "1c", 0.5, 0.5, 0], ["Sn", "1d", 0.5, 0.5, 0.5], ["Sn", "2h", 0.5, 0.5, 0.2449]], "relaxed_in": "r²SCAN", "starting_structure": "a calculated one from the Alexandria database"}, "ground_state": {"method": "r²SCAN", "program": "dft", "energy_above_hull_meV_per_atom": 45, "magnetic_order": "none"}, "notes_on_the_results": {"notes": ["The plasma frequency is 7.54 eV in the ab plane and 6.54 along c, with a root mean square of 7.22. On their own k-mesh, these sums have 0.30 states per eV and atom at the Fermi level.", "The resistivity times λ is 9.95 × 10⁻¹⁶ Ω m² in the ab plane and 12.5 along c, with a harmonic mean of 10.7."]}, "run_times": {"this_property": ["r²SCAN single point with band energies, 34 runs (16 atoms, 196 k-points): from 23 s (bands at 40 k-points) to 1.7 min (bands at 320 k-points) on 16 vCPUs, summing to 31 min.", "BoltzTraP2, band interpolation and Boltzmann transport, 5 runs (16 atoms): from 12 s (9 bands, 40 irreducible k-points) to 41 s (10 bands, 1,224 irreducible k-points) on 4 vCPUs (AMD EPYC), summing to 2.0 min.", "BoltzTraP2, band interpolation and Boltzmann transport, 2 runs (16 atoms, 10 bands): 62 s (3,168 irreducible k-points) and 6.1 min (8,712 irreducible k-points) on 32 vCPUs (AMD EPYC).", "Together these used 12 vCPU-hours."]}}